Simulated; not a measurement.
{"formula": "Pr5CuBi3", "space_group": "P6_3/mcm", "property": "electric field gradients and quadrupole couplings", "method": {"name": "r²SCAN+rVV10", "program": "our DFT code", "known_error": "In our tests on 74 crystals, none a known magnet or with a U, 83 quadrupole couplings lay typically 10% from the measured ones, but small ones can be far off, and in four salts with nearly degenerate d orbitals Fe's Mössbauer splittings were mostly 1.6 to 3 times too large."}, "notes": ["The gradients are for atoms at rest. Vzz is the tensor's principal value of largest size. A coupling is the size of eQVzz/h, for the isotope's tabulated quadrupole moment Q (Stone, IAEA, INDC(NDS)-0833, 2021, and for Bi arXiv:2503.19488). A site's number counts its element's sites in the structure's order. The gradients are calculated with harder PAW data than usual, which can change the gradients at elements other than Bi by about a tenth.", "Spin–orbit coupling is left out, which can move the gradients at and beside Bi. In our tests it moved some heavy elements' by next to nothing, and Bi's in Bi₂Se₃ by over half.", "In our tests on five metals of lanthanides with 4f in the core, each relaxed in both codes, our DFT code's and VASP's gradients at atoms other than the lanthanide and Pt differed by up to a quarter, and small ones and their asymmetries by more.", "Any hyperfine field from the 4f moments of Pr is left out.", "The remaining notes are on the crystal's structure and ground state.", "Pr is calculated as trivalent, with its 4f electrons held in the core, so their moment and levels are left out. Its PAW file is pslibrary's, regenerated with an added f projector that was set by agreement with VASP.", "The ground state's values with spin–orbit coupling are our DFT code's without it, plus the changes that VASP finds in r²SCAN, since our DFT code can't add it with our PAW files that hold 4f electrons in the core."], "caution": "Some of these results are doubtful; see the notes after them.", "values": {"sites": {"Pr1": {"Vzz_1e21_V_per_m2": null}, "Pr2": {"Vzz_1e21_V_per_m2": null}, "Cu": {"Vzz_1e21_V_per_m2": -1.87, "asymmetry": 0.0, "isotope": "63Cu", "quadrupole_coupling_size_MHz": 9.97, "highest_NQR_line_MHz": 4.98}, "Bi": {"Vzz_1e21_V_per_m2": -10.5, "asymmetry": 0.93, "Vzz_axis": "at right angles to c", "isotope": "209Bi", "quadrupole_coupling_size_MHz": 107, "highest_NQR_line_MHz": 16.6}}}, "structure": {"cell": {"a": 9.659, "c": 6.585}, "sites": [["Pr", "4d", "1/3", "2/3", 0], ["Pr", "6g", 0.2559, 0, 0.25], ["Cu", "2b", 0, 0, 0], ["Bi", "6g", 0.6165, 0, 0.25]], "relaxed_in": "r²SCAN+rVV10", "starting_structure": "a calculated one from the Materials Project"}, "ground_state": {"method": "r²SCAN+rVV10", "program": "our DFT code", "energy_above_hull_meV_per_atom": 18, "magnetic_order_without_4f_moments": "ferrimagnetic"}, "notes_on_the_results": {"notes": ["In 10²¹ V/m², Vzz comes out as +10.3 (asymmetry 0.00) at Pr1 and +2.45 (asymmetry 0.04) at Pr2. That isn't given as a value, since the 4f electrons are frozen as a round shell, which leaves out their own gradient.", "By Löwdin's projections, Bi's p orbital along the axis of Vzz holds 1.26 electrons, and the two across it 1.24 each on average. These counts move charge from anions to cations, so they compare only between sites with like neighbours, and to about 0.03 electron. In our tests an imbalance of under 0.2 electron followed the gradient poorly.", "At Cu, a coarser mesh of k-points may change the gradient by up to a quarter, or by 0.04 × 10²¹ V/m² where it is small.", "The gradients are those of the magnetic state, whose order, uneven filling of the orbitals or slight distortion can give a site a gradient or an asymmetry that the structure's symmetry forbids. Where it makes a site's atoms differ, the largest is given. Vzz runs from −10.5 to −10.1 at Bi. An NQR line leaves out the hyperfine field of that order, which would split it.", "Where the asymmetry is near 1, Vzz's sign and axis say little.", "The remaining notes are on the crystal's structure and ground state.", "DFT often gives a metal weak moments, outside its 4f shells, that the real one lacks, so this one's may not be real. In the real crystal, ordered 4f spins can induce such weak moments, and set their order."]}, "run_times": {"this_property": ["Our DFT code, r²SCAN+rVV10 single point with electric field gradients, 2 runs (36 atoms, spin-polarised, 800 eV cutoff): 15 min (100 k-points) and 22 min (108 k-points) on 16 vCPUs (AMD EPYC).", "Our DFT code, r²SCAN+rVV10 single point (36 atoms, 100 k-points, spin-polarised): 5.1 min on 16 vCPUs (AMD EPYC).", "Together these used 11 vCPU-hours."]}}